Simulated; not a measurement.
{"formula": "FeGaO3", "space_group": "Pna2_1", "property": "band gap", "method": {"name": "HSE06, without phonons or spin–orbit coupling", "program": "dft", "known_error": "In our tests on 44 magnetic insulators of 3d metals, HSE06 missed the measured gap, mostly an edge of absorption, by 0.7 eV on average, and was usually too wide."}, "notes": ["The least direct gap is taken within one spin.", "HSE06's band edges were sought on its k-mesh, at points where the ground state's bands lie at or near their edges, and where its own levels pointed to a narrower gap. So a place that symmetry doesn't fix is usually taken from those bands, and is only rough.", "Excitations within a partly filled d shell can absorb light far below this gap.", "Coordinates of k are in the reciprocal axes of the conventional cell.", "The remaining notes are on the crystal's structure and ground state.", "r²SCAN+U can choose the wrong magnetic order, or give one to a crystal that really has none."], "structure": {"cell": {"a": 5.088, "b": 8.731, "c": 9.418}, "sites": [["Fe", "4a", 0.1717, 0.0318, 0], ["Fe", "4a", 0.1859, 0.3476, 0.2134], ["Ga", "4a", 0.1733, 0.3472, 0.7957], ["Ga", "4a", 0.1835, 0.6612, 0.9887], ["O", "4a", 0.0124, 0.1693, 0.8563], ["O", "4a", 0.0143, 0.4885, 0.3647], ["O", "4a", 0.0184, 0.8219, 0.872], ["O", "4a", 0.1544, 0.3376, 0.5986], ["O", "4a", 0.159, 0.6685, 0.6239], ["O", "4a", 0.1591, 0.0004, 0.5948]], "relaxed_in": "r²SCAN+U (U = 2.5 eV on Fe)", "starting_structure": "a calculated one from the Materials Project"}, "values": {"band_gap_eV": 3.64, "gap_type": "between opposite spins", "valence_top_at": "Γ", "conduction_bottom_at": "near k = (0.4, 0, 0)", "least_direct_gap_eV": 3.85, "least_direct_gap_at": "near k = (0.4, 0, 0)", "sizes_of_the_largest_moments_within_atomic_spheres_μB": {"Fe": 3.93}}, "measured": ["Measured: band gap 2.7 eV (approximate value, photocatalyst sample).", "Measured on GaFeO3 (rhombohedral, R3c): band gap 2.26 eV (film, nanostructure, UV-vis absorption).", "Measured: band gap 2.7 eV (approximate value, photocatalyst powder).", "Measured: ordered moment 3.9 μB (for Fe, Fe1 site).", "Measured: ordered moment 4.5 μB (Pc2_1n, for Fe, Fe2 site)."], "ground_state": {"method": "r²SCAN+U", "program": "dft", "energy_above_hull_meV_per_atom": 10, "band_gap_eV": 2.61, "magnetic_order": "ferrimagnetic"}, "notes_on_the_results": {"notes": ["The valence top is in the spin of the negative moments, and the conduction bottom in the other.", "The remaining notes are on the crystal's structure and ground state.", "Its opposed Fe moments are equal, as in an antiferromagnet, and it counts as ferrimagnetic only because no symmetry relates their sites."]}, "run_times": {"this_property": ["HSE06 single point with band energies (40 atoms, 16 k-points, bands at 1 k-point, spin-polarised): 3.1 min on 16 vCPUs (AMD EPYC)."]}}